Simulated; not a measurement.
{"formula": "BaSr2O3", "space_group": "Immm", "property": "point defect", "of": {"defect": "N on O's site", "site": ["O", "4j", 0.5, 0, 0.1783]}, "method": {"name": "r²SCAN supercell at one k-point, searched from several starting structures in PBEsol, relaxed in VASP, given its energies by single points in our DFT code, corrected for its size, and set against HSE06's band edges", "program": "VASP 6.6.1 for the supercells' structures, with our DFT code for their energies, our DFT code for the band edges and the permittivity, and pydefect 0.10.1 for the correction", "known_error": "Twenty-four acceptors' levels were 0.26 eV from measured ones on average, and mostly too deep; formation energies were 0.5 eV off for Schottky and Frenkel pairs, nearly all in halides, and a like calculation of neutral oxygen vacancies was 0.8 eV off. All those tests but the oxygen vacancies' had VASP's energies for the supercells, and not our DFT code's. The cells weren't relaxed again in our DFT code, which would usually change the energies only slightly. A capture's relaxation and emission peak are more sensitive to that."}, "notes": ["Charges from +1 to −1 were calculated, in a supercell of 54 atoms whose images lie 11.2 Å apart. There, at one mean-value k-point, away from Γ, VASP relaxed eleven defect structures with PBEsol, and then, with r²SCAN, the best at each charge that the defect held. A relaxation stops, often at its first step in the second functional, once it is predicted to gain under 4 meV more in the first or 8 meV in the second, and that gain is counted. One that runs out of steps may have up to 50 meV left. The size correction (after Kumagai and Oba) uses a static permittivity of 24 to 33 by axis. Of two sites it is on the one that is lowest at a charge of −1, by 0.01 eV in PBEsol. Its other charges were started only there, and on another site its levels may differ.", "Each charge's spin was chosen at a k-point that splits degenerate levels, and in PBEsol unless another came close there, so a higher one may be the true one. Only the nearest neighbours are listed, so longer bonds may be left out. HSE06 often makes so wide a gap too narrow, by a few tenths of an eV or, in the widest, by over 2 eV, so levels may lie further from one edge or both than is given, and one just inside the true gap may be missed. The edges' error also passes into the formation energies of charged states, and of those with a shallow or localised carrier.", "The remaining notes are on the crystal's structure and ground state.", "The gap in r²SCAN is typically 20 to 30% too narrow, by our tests."], "caution": "Some of these results are doubtful; see the notes after them.", "structure": {"cell": {"a": 3.726, "b": 5.301, "c": 11.267}, "sites": [["Ba", "2a", 0, 0, 0], ["Sr", "4i", 0, 0, 0.3316], ["O", "2d", 0.5, 0, 0.5], ["O", "4j", 0.5, 0, 0.1783]], "relaxed_in": "r²SCAN", "starting_structure": "a calculated one from the Alexandria database"}, "values": {"host_band_gap_eV": 3.92, "stable_charges": [1, 0, -1], "transition_levels": [{"charges": "+1/0", "above_valence_band_eV": null, "below_conduction_band_eV": null}, {"charges": "0/-1", "above_valence_band_eV": 2.27, "below_conduction_band_eV": 1.65}], "formation_energy_with_fermi_level_at_valence_band_top_eV": {"+1": null, "0": 1.31, "-1": 3.58}, "formation_energy_with_fermi_level_in_mid_gap_eV": 1.31, "growth_for_these_energies": {"favours_the_defect": "most", "chemical_potentials_from_elements_at_0_K_eV": {"N": -1.03, "O": -5.13}, "in_equilibrium_with": ["the phases into which the crystal would decompose, in its place", "N₂ gas at 1000 K and 1 bar", "solid BaO from the Materials Project", "solid Ba₁₂N₇ from our own calculations"]}, "unpaired_electrons": {"+1": null, "0": 1, "-1": 0}, "capture_of_a_carrier": {"charge_before": -1, "captures": "hole", "zero_phonon_line_eV": 2.27, "relaxation_energy_eV": 0.82, "mean_phonon_energy_meV": 37, "huang_rhys_factor": 22.0, "classical_barrier_to_nonradiative_capture_eV": 0.63, "emission_peak_if_radiative_eV": 1.44, "emission_width_at_300_K_eV": 0.53}}, "ground_state": {"method": "r²SCAN", "program": "our DFT code", "energy_above_hull_meV_per_atom": 25, "magnetic_order": "none"}, "notes_on_the_results": {"notes": ["Aligned by the mean electrostatic potential, HSE06's valence-band top lies 0.75 eV below r²SCAN's, and its conduction-band bottom 0.34 eV above r²SCAN's, whose gap is 2.84 eV with the supercell's settings. Unless it is said below, a deep level stays put while those edges move, so its depth changes by that edge's shift.", "The formation energies and levels are from single points in our DFT code with r²SCAN, at the same k-point, on the structures that VASP relaxed: the perfect cell's and the defect's at charges of +1, 0 and −1. The elements' energies are our DFT code's too, as the chemical potentials are. The structures, the spins, the orbitals that decide which states count and the relaxation that follows a capture are VASP's. So are r²SCAN's own gap and band edges above, and the energy by which the perfect crystal traps a carrier, which therefore compares only roughly with the energies here.", "At a charge of −1, it has 4 Sr at 2.54 to 2.62 Å and 2 Ba at 2.69 Å, where O had 4 Sr at 2.54 to 2.65 Å and 2 Ba at 2.74 Å. At a charge of 0, with one unpaired electron and 81% of the atoms' spin on one N, it has 4 Sr at 2.58 to 2.72 Å and 2 Ba at 2.68 to 2.84 Å, where O had 4 Sr at 2.54 to 2.65 Å and 2 Ba at 2.74 Å. At a charge of +1, with two unpaired electrons and 76% of the atoms' spin on one N, it has 4 Sr at 2.68 to 2.78 Å and 2 Ba at 2.81 Å, where O had 4 Sr at 2.54 to 2.65 Å and 2 Ba at 2.74 Å.", "These energies put the crystal 25 meV per atom above its competing phases of other formulas, which is within the functional's error, so it is taken as level with them, which narrows the chemical potentials' range or fixes them.", "At a charge of −1 the defect can capture a hole from the valence-band top, which frees 2.27 eV. The atoms then move, by 2.5 amu^½ Å in mass-weighted distance, and give 0.82 eV to phonons, so the emission peaks at 1.44 eV. Of that relaxation, 0.47 eV is the correction for the cell's size, mostly for the ions' polarisation beyond it. The motion and its forces are only those within the cell. By the forces that set off that motion, the phonons' mean energy is 37 meV, and so the Huang–Rhys factor is 22. That makes the band 0.41 eV wide at half its height in the cold, and 0.53 eV at 300 K. The two states' parabolas cross 0.63 eV up, which is the classical barrier to capture without light. Any error in HSE06's gap passes into these energies. Stiff modes rule the phonons' mean energy, so the Huang–Rhys factor is a lower bound. The hole is taken from its band's edge, though by this method it first traps itself in this crystal, by 0.24 eV, which would lower the zero-phonon line by as much. In our tests in GaN, this method's emission peaks were 0.15 to 0.9 eV too low.", "N₂ and O₂ are taken as no richer than at 1000 K and 1 bar, and all else is at 0 K. With the Fermi level less than 0.35 eV below the conduction-band bottom its energy is below zero, so it would form until it had pushed the Fermi level back.", "Another form of this crystal is 4 meV per atom lower, so this one may be unstable to a distortion that this supercell can't hold.", "With two or more holes, this defect may have a lower structure than the search found, since the atoms around it can then bond or move in more ways than were tried. So the values that this is likeliest to change aren't given, and the others are for the structures that were found."]}, "run_times": {"this_property": ["Our DFT code, r²SCAN single point (6 atoms, 72 k-points): 7 s on 4 vCPUs (AMD EPYC).", "Our DFT code, HSE06 single point with band energies (6 atoms, 72 k-points, bands at 1 k-point): 9 s on 16 vCPUs (AMD EPYC).", "Our DFT code, r²SCAN single point with band energies (6 atoms, 243 k-points, bands at 4 k-points): 8 s on 4 vCPUs (AMD EPYC).", "Our DFT code, r²SCAN DFPT Γ-point phonons, permittivity and Born charges with their ground state (6 atoms, 135 k-points, further k-points of its own for the field's response): 19 s on 16 vCPUs (AMD EPYC).", "pydefect, finite-size charge corrections, 12 runs: 2 to 3 s each on 4 vCPUs (AMD EPYC), summing to 29 s.", "Our DFT code, r²SCAN single point, 4 runs (54 atoms, 1 k-point): from 18 s (charged cell) to 52 s (spin-polarised) on 4 vCPUs (Intel Xeon), summing to 2.5 min.", "Its runs, timed or not, include those on the perfect crystal, and any on an element, but not those behind its hull of competing phases."]}}